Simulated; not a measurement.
{"material": "amorphous SiO₂/largely crystalline HfO₂ with an oxide layer of 50% Na and 50% Zr", "family": "dipole layers between amorphous silica and largely crystalline hafnia", "design": {"dopant": "Zr", "codopant": "Na", "share": 50}, "added_cations_1e14_per_cm2": {"Na": 3.63, "Zr": 3.63}, "method": "Learned potentials made this structure. NEP89 quenched the two films, and PET-MAD relaxed them, and then, with every mass set to 25 u, melted the middle of the stack at 5000 K, held it at 3200 K for 4.5 ps, cooled it to 1400 K in 9 ps and then to 100 K, and relaxed it. r²SCAN at 500 eV (PAW, Γ point, dipole correction) then relaxed it for up to 12 steps, towards 0.12 eV/Å. Atoms tagged 0 stayed where the potentials put them, and those tagged 2 moved as one body. The undoped stacks' and crystalline oxides' values were calculated beforehand in the DFT code, with the same PAW files. A threshold shift is the vacuum step of a blank, which is the same stack with a layer of HfO₂, less this stack's.", "check_against_measurements": "This method missed its check: for six elements, differences between mean shifts were 0.32 V off, where 0.25 was allowed and predicting no change gives 0.44. That supports a large change's direction, and not its size. The other quantities are unchecked. No measured shift was compared for Na. No measured shift was compared for Zr.", "limits": "There is no silicon channel, gate metal or fixed charge, and the layer was put at the interface by hand. The potentials have no explicit long-range electrostatics. PET-MAD's energies favour large dipoles more than r²SCAN's do, so it probably exaggerates differences between layers. The slab's free faces can set its gap. The melt's height is fixed by an assumed volume for each oxide, which the added thickness mostly repeats.", "note": "This is one small glass. Its step scatters from glass to glass by 0.6 to 1.2 V, depending on the layer, so only the mean of many is a prediction. A state's shares are as the DFT code divides it among the atoms, and another division would give other shares.", "zero_of_the_shifts": "The blank only adds HfO₂ to HfO₂, which should shift nothing, yet its vacuum step lies 0.26 ± 0.05 V from that of the stack with no layer, for an unknown cause. So the zero of these shifts is unsure by about that much, and those from the blank were mostly more negative than the measured ones.", "threshold_shift_of_all_cells_V": {"mean": -0.966, "standard_error": 0.083, "cells": 127, "mean_from_the_stack_with_no_layer": -0.701}, "r2SCAN": {"vacuum_step_hafnia_less_silica_eV": -0.759, "slab_gap_eV": 3.383, "highest_filled_state_shares": {"Si": 0.05, "O": 0.93, "Hf": 0.01, "Zr": 0.0, "Na": 0.01}, "lowest_empty_state_shares": {"Si": 0.0, "O": 0.39, "Hf": 0.61, "Zr": 0.0, "Na": 0.0}, "threshold_shift_V": -0.785, "largest_force_left_eV_per_angstrom": 0.086, "dopants": {"Na": {"effective_coordination_number": 3.81, "oxygen_bond_angstrom": 2.423, "share_of_its_oxygens_on_Si": 0.65, "share_of_its_oxygens_on_Hf": 0.35}, "Zr": {"effective_coordination_number": 4.99, "oxygen_bond_angstrom": 2.074, "share_of_its_oxygens_on_Si": 0.3, "share_of_its_oxygens_on_Hf": 0.6}}, "Si_O_Si_bridges": 43, "oxygens_on_one_Si": 10, "O_O_bonds": 0}, "structure_from_the_learned_potentials": {"cell_angstrom": [10.5, 10.5, 29.0], "elements": "Si O Si Si Si O O O O Si O O Si O O O O O Si O O Si O O Si Si O Si O Si O O O O Si O O Si O Si O O O Si Si O Si Si Si O Si O O O Si O O O O O O O O Si O O O O O Si O O Hf O Hf O O O O O O Hf O O O Hf Hf O Hf O O Hf Hf Hf O O Hf O Hf O O Hf Hf Hf O Hf O O O Hf O O Hf Hf Hf O O O O O O Hf O O Hf O O O O O O O O O O Hf O O Hf Hf O O O O Zr O Na Zr O O O O Zr Na O O O Na Na O O Zr", "tags": "000010011100010000011100110110011101101110000110110000111001101111001000221212122212212122222111211121122122221122122121122111222221111112111111111111111111111111", "positions_angstrom": [[8.664, 9.329, 6.389], [10.185, 8.838, 6.328], [7.684, 6.596, 6.242], [7.259, 2.282, 8.668], [4.386, 8.896, 12.037], [2.057, 10.131, 6.31], [5.978, 1.662, 7.874], [2.577, 5.23, 10.969], [3.747, 7.372, 11.95], [2.818, 2.384, 9.258], [9.453, 3.037, 5.395], [3.985, 9.291, 7.785], [4.941, 5.082, 6.415], [9.878, 10.314, 9.591], [10.035, 4.465, 7.644], [1.264, 8.725, 8.374], [8.048, 9.364, 7.909], [1.68, 3.224, 8.441], [7.469, 8.053, 8.708], [5.55, 8.762, 13.133], [3.551, 7.256, 9.424], [1.758, 2.487, 12.268], [6.226, 5.941, 5.899], [8.746, 0.332, 5.778], [5.26, 4.367, 9.333], [3.739, 6.322, 10.736], [8.416, 2.32, 7.552], [8.453, 10.276, 10.408], [4.237, 3.147, 9.375], [5.539, 1.998, 6.328], [4.389, 0.881, 6.058], [10.447, 7.882, 10.438], [1.706, 9.882, 10.637], [7.66, 1.155, 9.843], [3.386, 0.126, 7.099], [0.712, 6.289, 12.552], [0.264, 5.051, 10.001], [2.026, 5.938, 6.262], [8.654, 10.018, 11.986], [5.08, 8.118, 14.657], [6.808, 3.734, 9.295], [6.88, 1.986, 5.405], [7.811, 8.13, 5.64], [4.512, 8.522, 9.086], [0.859, 4.606, 8.558], [0.663, 3.69, 12.113], [3.294, 2.876, 14.954], [1.22, 8.806, 6.752], [1.025, 5.164, 11.472], [5.098, 5.403, 10.565], [9.922, 4.499, 6.015], [8.8, 5.603, 5.62], [1.813, 5.718, 7.863], [5.887, 7.891, 8.568], [1.732, 10.113, 12.241], [4.822, 2.357, 14.826], [8.452, 6.286, 11.895], [4.932, 5.23, 8.018], [3.539, 5.602, 5.797], [2.4, 2.198, 10.8], [2.731, 3.021, 13.43], [0.9, 5.006, 5.499], [4.782, 9.311, 10.493], [0.554, 9.179, 9.744], [7.818, 8.659, 10.173], [3.314, 9.981, 12.602], [4.967, 3.49, 6.104], [1.839, 7.519, 6.009], [0.884, 8.974, 12.985], [8.409, 1.913, 5.981], [7.998, 6.759, 7.856], [3.024, 1.074, 8.343], [6.262, 5.256, 22.079], [7.374, 3.506, 21.789], [4.444, 10.33, 19.543], [10.095, 0.004, 21.591], [6.569, 3.656, 18.064], [7.704, 1.757, 23.603], [4.35, 2.374, 17.609], [4.895, 1.754, 23.555], [10.094, 3.499, 21.587], [3.598, 0.004, 23.178], [0.479, 8.778, 19.74], [2.126, 0.003, 21.786], [7.375, 0.009, 21.789], [4.903, 0.849, 16.219], [1.01, 1.754, 22.068], [8.437, 5.72, 16.561], [1.012, 8.754, 22.071], [2.453, 8.755, 23.6], [2.453, 1.756, 23.594], [8.85, 3.504, 23.176], [1.012, 5.252, 22.069], [1.871, 8.759, 17.889], [8.299, 7.418, 18.839], [0.823, 1.782, 19.976], [6.263, 8.758, 22.077], [9.15, 2.134, 18.719], [10.036, 6.82, 19.563], [8.232, 10.261, 18.838], [4.846, 0.007, 21.595], [4.468, 6.878, 19.334], [9.591, 7.332, 16.204], [8.849, 0.006, 23.178], [7.706, 5.255, 23.605], [2.32, 1.68, 17.946], [10.147, 1.755, 23.547], [4.896, 5.255, 23.554], [2.124, 7.004, 21.787], [6.259, 1.757, 22.078], [5.895, 7.003, 17.918], [3.228, 4.326, 15.729], [3.598, 7.003, 23.179], [3.596, 3.504, 23.178], [10.056, 0.209, 19.433], [10.093, 7.003, 21.587], [4.896, 8.754, 23.551], [1.011, 8.567, 16.019], [2.453, 5.254, 23.6], [3.426, 1.66, 19.706], [3.108, 7.11, 17.594], [8.852, 7.004, 23.179], [7.706, 8.76, 23.604], [3.624, 4.993, 18.871], [4.835, 3.404, 19.35], [0.894, 5.305, 20.002], [4.845, 7.004, 21.594], [10.148, 5.252, 23.544], [4.845, 3.504, 21.595], [2.125, 3.506, 21.782], [10.148, 8.749, 23.547], [1.283, 3.55, 17.894], [5.794, 10.485, 18.031], [5.898, 8.74, 19.923], [6.103, 1.76, 19.939], [7.008, 8.791, 17.995], [5.955, 5.311, 19.954], [7.374, 7.008, 21.794], [10.417, 3.567, 19.443], [7.346, 5.517, 18.234], [3.317, 10.321, 17.635], [0.974, 5.928, 15.525], [3.444, 7.833, 14.591], [8.952, 4.99, 19.346], [9.382, 7.869, 12.171], [2.588, 1.707, 15.858], [5.568, 4.743, 15.39], [2.157, 5.362, 17.101], [0.838, 0.164, 17.924], [6.882, 1.344, 16.273], [3.289, 8.644, 19.592], [1.144, 1.06, 12.693], [7.257, 1.636, 18.183], [7.639, 10.008, 14.521], [5.916, 6.858, 15.031], [0.501, 6.917, 17.847], [5.318, 9.487, 15.557], [9.326, 5.22, 13.793], [8.491, 5.304, 9.924], [8.268, 8.775, 16.461], [9.616, 7.514, 14.252], [1.528, 7.52, 14.33]]}, "structure_after_r2SCAN": {"cell_angstrom": [10.5, 10.5, 29.0], "elements": "Si O Si Si Si O O O O Si O O Si O O O O O Si O O Si O O Si Si O Si O Si O O O O Si O O Si O Si O O O Si Si O Si Si Si O Si O O O Si O O O O O O O O Si O O O O O Si O O Hf O Hf O O O O O O Hf O O O Hf Hf O Hf O O Hf Hf Hf O O Hf O Hf O O Hf Hf Hf O Hf O O O Hf O O Hf Hf Hf O O O O O O Hf O O Hf O O O O O O O O O O Hf O O Hf Hf O O O O Zr O Na Zr O O O O Zr Na O O O Na Na O O Zr", "tags": "000010011100010000011100110110011101101110000110110000111001101111001000221212122212212122222111211121122122221122122121122111222221111112111111111111111111111111", "positions_angstrom": [[8.664, 9.329, 6.389], [10.185, 8.838, 6.328], [7.684, 6.596, 6.242], [7.259, 2.282, 8.668], [4.404, 8.928, 12.011], [2.057, 10.131, 6.31], [5.978, 1.662, 7.874], [2.617, 5.223, 10.963], [3.784, 7.393, 11.934], [2.824, 2.386, 9.251], [9.453, 3.037, 5.395], [3.985, 9.291, 7.785], [4.941, 5.082, 6.415], [9.872, 10.308, 9.575], [10.035, 4.465, 7.644], [1.264, 8.725, 8.374], [8.048, 9.364, 7.909], [1.68, 3.224, 8.441], [7.469, 8.053, 8.708], [5.596, 8.812, 13.07], [3.557, 7.253, 9.419], [1.79, 2.484, 12.258], [6.226, 5.941, 5.899], [8.746, 0.332, 5.778], [5.266, 4.369, 9.332], [3.765, 6.329, 10.734], [8.416, 2.32, 7.552], [8.46, 10.261, 10.409], [4.243, 3.151, 9.363], [5.539, 1.998, 6.328], [4.389, 0.881, 6.058], [10.446, 7.883, 10.439], [1.702, 9.896, 10.626], [7.665, 1.152, 9.844], [3.386, 0.126, 7.099], [0.777, 6.298, 12.528], [0.288, 5.046, 10.006], [2.026, 5.938, 6.262], [8.683, 9.998, 11.982], [5.167, 8.099, 14.579], [6.814, 3.738, 9.285], [6.88, 1.986, 5.405], [7.811, 8.13, 5.64], [4.512, 8.522, 9.086], [0.859, 4.606, 8.558], [0.701, 3.69, 12.107], [3.375, 2.851, 14.905], [1.22, 8.806, 6.752], [1.066, 5.159, 11.466], [5.127, 5.411, 10.561], [9.922, 4.499, 6.015], [8.8, 5.603, 5.62], [1.813, 5.718, 7.863], [5.887, 7.891, 8.568], [1.747, 10.118, 12.231], [4.892, 2.307, 14.744], [8.524, 6.236, 11.933], [4.932, 5.23, 8.018], [3.539, 5.602, 5.797], [2.416, 2.189, 10.788], [2.795, 3.013, 13.388], [0.9, 5.006, 5.499], [4.78, 9.341, 10.466], [0.551, 9.178, 9.744], [7.814, 8.65, 10.17], [3.335, 10.015, 12.572], [4.967, 3.49, 6.104], [1.839, 7.519, 6.009], [0.928, 8.962, 12.968], [8.409, 1.913, 5.981], [7.998, 6.759, 7.856], [3.024, 1.074, 8.343], [6.344, 5.219, 21.996], [7.455, 3.469, 21.706], [4.542, 10.306, 19.468], [10.177, -0.033, 21.508], [6.656, 3.609, 17.991], [7.786, 1.72, 23.52], [4.44, 2.323, 17.533], [4.977, 1.717, 23.472], [10.176, 3.462, 21.504], [3.679, -0.034, 23.095], [0.567, 8.733, 19.654], [2.207, -0.034, 21.703], [7.457, -0.029, 21.706], [4.981, 0.812, 16.154], [1.092, 1.716, 21.985], [8.517, 5.669, 16.461], [1.094, 8.716, 21.988], [2.535, 8.718, 23.517], [2.534, 1.719, 23.511], [8.931, 3.467, 23.093], [1.094, 5.215, 21.986], [1.964, 8.725, 17.849], [8.399, 7.372, 18.712], [0.91, 1.747, 19.891], [6.344, 8.721, 21.994], [9.252, 2.077, 18.629], [10.116, 6.768, 19.486], [8.324, 10.215, 18.747], [4.928, -0.031, 21.512], [4.565, 6.843, 19.252], [9.657, 7.307, 16.178], [8.931, -0.031, 23.095], [7.788, 5.218, 23.522], [2.388, 1.642, 17.882], [10.229, 1.718, 23.464], [4.978, 5.218, 23.47], [2.206, 6.966, 21.704], [6.341, 1.72, 21.995], [5.977, 6.965, 17.814], [3.338, 4.295, 15.678], [3.68, 6.966, 23.096], [3.677, 3.466, 23.095], [10.139, 0.177, 19.354], [10.174, 6.966, 21.504], [4.978, 8.716, 23.467], [1.087, 8.537, 15.986], [2.534, 5.216, 23.516], [3.509, 1.631, 19.63], [3.193, 7.074, 17.551], [8.934, 6.967, 23.096], [7.788, 8.723, 23.521], [3.717, 4.949, 18.796], [4.929, 3.363, 19.264], [0.97, 5.26, 19.922], [4.926, 6.967, 21.511], [10.229, 5.215, 23.461], [4.926, 3.467, 21.512], [2.206, 3.468, 21.699], [10.23, 8.712, 23.464], [1.365, 3.516, 17.82], [5.886, 10.455, 17.951], [5.993, 8.698, 19.832], [6.198, 1.718, 19.858], [7.09, 8.754, 17.908], [6.046, 5.287, 19.866], [7.456, 6.97, 21.711], [10.495, 3.527, 19.362], [7.426, 5.471, 18.129], [3.406, 10.29, 17.569], [1.092, 5.896, 15.454], [3.529, 7.838, 14.54], [9.034, 4.948, 19.241], [9.422, 7.838, 12.2], [2.646, 1.692, 15.797], [5.676, 4.709, 15.162], [2.254, 5.32, 17.054], [0.926, 0.123, 17.857], [6.962, 1.314, 16.191], [3.386, 8.622, 19.535], [1.158, 1.066, 12.685], [7.352, 1.592, 18.096], [7.681, 10.06, 14.48], [6.023, 6.828, 14.85], [0.591, 6.847, 17.774], [5.426, 9.434, 15.518], [9.413, 5.151, 13.831], [8.509, 5.287, 9.963], [8.335, 8.751, 16.365], [9.705, 7.482, 14.238], [1.611, 7.506, 14.302]]}, "run_times": ["melt and quench of 2 cells with the learned potential PET-MAD, 64 runs (162 atoms): 2,088 to 6,656 s each on 4 vCPUs (AMD EPYC, Intel Xeon).", "r²SCAN relaxation, 127 runs (162 atoms): 109 to 982 s each on 16 vCPUs (AMD EPYC, Intel Xeon).", "HSE06 single point, 4 runs (162 atoms): 477 to 1,001 s each on 16 vCPUs (AMD EPYC, Intel Xeon)."]}